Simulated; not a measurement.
{"formula": "Sr6TiO8", "space_group": "Fm-3m", "property": "point defect", "of": {"defect": "Nb on Ti's site"}, "method": {"name": "HSE06 supercell at one k-point, with the atoms held where r²SCAN left them after a search in PBEsol, and corrected for its size", "program": "VASP 6.6.1, with our DFT code for the band gap and the permittivities, and pydefect 0.10.1 for the correction"}, "notes": ["Charges from +1 to −1 were calculated, in a supercell of 60 atoms whose images lie 10.0 Å apart. There, at one mean-value k-point, away from Γ, VASP relaxed nine defect structures with PBEsol, and then, with r²SCAN, the best at each charge that the defect held. A relaxation stops, often at its first step in the second functional, once it is predicted to gain under 4 meV more in the first or 8 meV in the second, and that gain is counted. One that runs out of steps may have up to 50 meV left. The size correction (after Kumagai and Oba) uses a static permittivity of 21.", "Only the nearest neighbours are listed, so longer bonds may be left out.", "In such a compound of Ti, HSE06's gap may be too wide as well as too narrow, and the levels' depths err with it.", "The remaining notes are on the crystal's structure and ground state.", "In a wide-gap oxide of Ti, V, Nb, Ta, Mo or W, the gap in r²SCAN is typically 0 to 15% below the measured edge of absorption, by our tests."], "caution": "Some of these results are doubtful; see the notes after them.", "structure": {"cell": {"a": 10.024}, "sites": [["Sr", "24d", 0, 0.25, 0.25], ["Ti", "4a", 0, 0, 0], ["O", "8c", 0.25, 0.25, 0.25], ["O", "24e", 0.203, 0, 0]], "relaxed_in": "r²SCAN", "starting_structure": "a guess, made by putting other elements into a structure that a learned potential had relaxed, and scaling its cell"}, "values": {"host_band_gap_eV": 4.75, "stable_charges": [1, 0], "further_charges_may_be_stable": true, "transition_levels": [{"charges": "+1/0", "above_valence_band_eV": 4.09, "below_conduction_band_eV": 0.66}]}, "ground_state": {"method": "r²SCAN", "program": "our DFT code", "energy_above_hull_meV_per_atom": 74, "magnetic_order": "none"}, "notes_on_the_results": {"notes": ["VASP then ran HSE06 on two of the defect's structures and on the perfect cell, with the atoms held. Those are the states that were stable in r²SCAN or might become so, with any other spin that lay lowest in PBEsol but that neither of the two could hold, and the hybrid hasn't tested any other charge. The valence-band top is the perfect cell's highest level, moved by r²SCAN's step from its k-point to the true top, and the gap of 4.7 eV is HSE06's by our DFT code.", "As the Fermi level rises through the gap, the defect's charge goes from +1 to 0. (+1/0) lies 4.09 eV above the valence-band top and 0.66 eV below the conduction-band bottom. No negative state was found to be stable in the gap (but no starting structure put a second electron into the first one's distortion).", "Counting from the valence-band top, the study from r²SCAN's energies, in the same gap, has (+1/0) at 3.62 eV. That study's energy at a charge of 0 isn't plain r²SCAN's, whose self-interaction tends to spread a carrier. The trapped electron's energy is taken from its orbital, as calculated in the same structure without that carrier. Not all of that study's levels are settled.", "At a charge of +1, it has 6 O at 2.04 Å, where Ti had 6 O at 2.04 Å. At a charge of 0, with one unpaired electron and 86% of the atoms' spin on one Nb, it has 6 O at 2.05 to 2.17 Å, where Ti had 6 O at 2.04 Å.", "With self-interaction taken out, the study in r²SCAN traps an electron 1.13 eV from the conduction-band bottom, at a charge of 0. Methods can differ by half an eV or more on such a carrier, even on one structure.", "Where Nb has a partly filled d or f shell, its levels are less sure, since its structures and spins come from semilocal functionals, and a hybrid too can misplace such a shell. At a charge of −1 the extra electrons spread widely from each of the search's usual starting structures that settled in PBEsol, whose conduction band lies too low. So three distorted starting structures were relaxed again at a k-point where that band lies 0.18 eV higher. None gave a settled structure with those electrons localised in the gap. A DX centre isn't ruled out."], "on_the_method": {"known_error": "Twenty donors' levels were 0.13 eV from measured ones on average, but the eight deeper than 0.1 eV were 0.3 off and the worst 1.2."}}, "run_times": {"this_property": ["Our DFT code, r²SCAN single point (15 atoms, 4×4×4 k-mesh): 6 s on 4 vCPUs (AMD EPYC).", "Our DFT code, HSE06 single point with band energies (15 atoms, 3×3×3 k-mesh, bands at 1 k-point): 20 s on 16 vCPUs (AMD EPYC).", "Our DFT code, r²SCAN single point with band energies (15 atoms, 4×4×4 k-mesh, bands at 4 k-points): 7 s on 4 vCPUs (AMD EPYC).", "Our DFT code, r²SCAN DFPT Γ-point phonons, permittivity and Born charges with their ground state (15 atoms, 4×4×4 k-mesh, further k-points of its own for the field's response): 46 s on 16 vCPUs (AMD EPYC).", "pydefect, finite-size charge corrections, 13 runs: 2 to 3 s each on 4 vCPUs (AMD EPYC), summing to 33 s.", "Its runs, timed or not, include those on the perfect crystal, and the semilocal search for the defect's structures."]}}